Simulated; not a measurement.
{"material": "amorphous SiO₂/largely crystalline HfO₂ with an oxide layer of 75% Sr and 25% Zr", "family": "dipole layers between amorphous silica and largely crystalline hafnia", "design": {"dopant": "Sr", "codopant": "Zr", "share": 25}, "added_cations_1e14_per_cm2": {"Sr": 5.44, "Zr": 1.81}, "method": "Learned potentials made this structure. NEP89 quenched the two films, and PET-MAD relaxed them, and then, with every mass set to 25 u, melted the middle of the stack at 5000 K, held it at 3200 K for 4.5 ps, cooled it to 1400 K in 9 ps and then to 100 K, and relaxed it. r²SCAN at 500 eV (PAW, Γ point, dipole correction) then relaxed it for up to 12 steps, towards 0.12 eV/Å. Atoms tagged 0 stayed where the potentials put them, and those tagged 2 moved as one body. The undoped stacks' and crystalline oxides' values were calculated beforehand in the DFT code, with the same PAW files. A threshold shift is the vacuum step of a blank, which is the same stack with a layer of HfO₂, less this stack's.", "check_against_measurements": "This method missed its check: for six elements, differences between mean shifts were 0.32 V off, where 0.25 was allowed and predicting no change gives 0.44. That supports a large change's direction, and not its size. The other quantities are unchecked. Measured with Sr alone, in other stacks: the most negative of five caps of unknown dose (Kirsch et al., Applied Physics Letters, 2008), whose shifts were 0.25 to 0.6 V in size (Sivasubramani et al., VLSI Symposium 2007). No measured shift was compared for Zr.", "limits": "There is no silicon channel, gate metal or fixed charge, and the layer was put at the interface by hand. The potentials have no explicit long-range electrostatics. PET-MAD's energies favour large dipoles more than r²SCAN's do, so it probably exaggerates differences between layers. The slab's free faces can set its gap. The melt's height is fixed by an assumed volume for each oxide, which the added thickness mostly repeats.", "note": "This is one small glass. Its step scatters from glass to glass by 0.6 to 1.2 V, depending on the layer, so only the mean of many is a prediction. A state's shares are as the DFT code divides it among the atoms, and another division would give other shares.", "zero_of_the_shifts": "The blank only adds HfO₂ to HfO₂, which should shift nothing, yet its vacuum step lies 0.26 ± 0.05 V from that of the stack with no layer, for an unknown cause. So the zero of these shifts is unsure by about that much, and those from the blank were mostly more negative than the measured ones.", "threshold_shift_of_all_cells_V": {"mean": -1.057, "standard_error": 0.075, "cells": 128, "mean_from_the_stack_with_no_layer": -0.793}, "r2SCAN": {"vacuum_step_hafnia_less_silica_eV": -0.582, "slab_gap_eV": 4.168, "highest_filled_state_shares": {"O": 0.93, "Si": 0.0, "Hf": 0.03, "Sr": 0.03, "Zr": 0.01}, "lowest_empty_state_shares": {"O": 0.6, "Si": 0.08, "Hf": 0.15, "Sr": 0.12, "Zr": 0.05}, "threshold_shift_V": -0.989, "largest_force_left_eV_per_angstrom": 0.12, "dopants": {"Sr": {"effective_coordination_number": 5.14, "oxygen_bond_angstrom": 2.521, "share_of_its_oxygens_on_Si": 0.46, "share_of_its_oxygens_on_Hf": 0.5}, "Zr": {"effective_coordination_number": 5.17, "oxygen_bond_angstrom": 2.081, "share_of_its_oxygens_on_Si": 0.27, "share_of_its_oxygens_on_Hf": 0.55}}, "Si_O_Si_bridges": 44, "oxygens_on_one_Si": 8, "O_O_bonds": 0}, "structure_from_the_learned_potentials": {"cell_angstrom": [10.5, 10.5, 29.0], "elements": "O Si Si O O Si Si O O Si O O O O O O Si Si O O O O O Si O O O O O Si O O Si Si Si O O O O O Si O Si O O Si O Si O O O O O O Si Si Si O Si O Si O O O O O Si Si Si O O O O O O O Hf O O Hf Hf O Hf O Hf O O Hf O O O Hf O O Hf O Hf O O Hf O O O O Hf O O O Hf Hf O O O Hf O Hf O Hf O O O Hf O Hf O Hf O O O Hf O O Hf O O Hf O Hf O O O Hf O O Sr Sr Sr O O Sr Zr O O O O Sr O O O Zr Sr O", "tags": "011101101001001000001100111100000101100011010011010001100011010011011000122121121211212112122221111211222212211222212111211221121211122122112122111111111111111111", "positions_angstrom": [[3.617, 1.126, 7.339], [0.598, 1.958, 13.344], [8.306, 0.977, 12.074], [8.417, 1.17, 10.43], [2.63, 7.328, 5.513], [6.689, 4.786, 10.912], [1.723, 0.994, 10.739], [6.095, 4.151, 5.75], [8.092, 7.418, 13.373], [1.507, 3.139, 6.135], [9.418, 0.23, 5.967], [1.926, 8.223, 9.938], [2.141, 4.634, 5.896], [0.182, 6.115, 5.958], [6.1, 3.395, 10.213], [10.441, 2.784, 5.803], [6.279, 2.517, 5.94], [1.749, 6.162, 6.289], [7.219, 9.412, 6.818], [8.988, 1.961, 7.889], [2.318, 10.168, 11.495], [1.169, 0.86, 14.315], [2.459, 2.173, 5.239], [8.832, 9.543, 6.919], [6.667, 4.375, 12.505], [4.379, 8.426, 10.962], [8.907, 7.662, 10.814], [2.343, 6.15, 16.354], [9.32, 8.074, 6.523], [2.61, 7.685, 8.608], [4.846, 8.746, 6.28], [6.202, 2.205, 7.539], [6.778, 5.261, 6.74], [8.878, 8.312, 12.309], [9.443, 6.507, 6.894], [0.408, 0.893, 9.794], [7.046, 1.754, 12.779], [1.699, 2.822, 7.73], [9.465, 6.393, 8.526], [7.808, 2.2, 5.488], [1.114, 7.516, 13.476], [5.805, 6.163, 10.648], [3.26, 8.761, 6.056], [0.224, 5.655, 10.81], [5.09, 1.649, 5.223], [9.194, 1.832, 6.265], [2.9, 1.634, 9.831], [2.776, 8.624, 11.255], [9.324, 9.931, 8.418], [8.202, 5.128, 10.52], [3.969, 6.852, 8.922], [2.619, 8.9, 7.534], [6.53, 4.688, 8.24], [9.578, 1.648, 12.826], [6.169, 3.041, 13.403], [3.077, 2.262, 8.366], [6.088, 8.315, 7.186], [6.265, 6.781, 6.695], [9.402, 6.216, 10.156], [0.735, 3.478, 13.89], [3.602, 1.123, 5.708], [4.627, 2.75, 13.495], [8.343, 5.433, 6.396], [1.749, 6.509, 7.896], [8.268, 9.86, 12.335], [10.427, 8.434, 12.85], [5.746, 3.326, 8.617], [9.397, 0.899, 9.137], [5.139, 7.435, 9.888], [5.972, 8.356, 8.818], [3.092, 10.142, 5.206], [4.138, 3.494, 8.467], [3.929, 7.952, 17.931], [0.295, 7.973, 21.771], [0.344, 9.724, 23.726], [6.717, 9.652, 20.15], [1.71, 9.723, 22.251], [1.467, 2.089, 11.912], [4.949, 6.542, 15.377], [6.958, 2.716, 22.269], [0.044, 7.955, 19.589], [5.547, 0.971, 21.781], [5.774, 5.014, 16.207], [1.524, 4.449, 18.182], [9.55, 4.467, 23.361], [1.694, 8.298, 14.726], [8.402, 9.72, 23.791], [0.162, 4.372, 19.678], [1.304, 0.962, 18.129], [8.07, 4.466, 21.982], [3.923, 0.979, 18.097], [6.958, 6.217, 22.269], [3.145, 9.721, 23.785], [8.404, 6.22, 23.791], [1.709, 2.722, 22.248], [2.652, 9.782, 16.51], [5.305, 7.989, 19.656], [4.171, 2.895, 19.632], [2.367, 7.516, 12.376], [6.962, 9.718, 22.264], [1.408, 9.731, 20.136], [6.721, 0.914, 18.19], [5.588, 2.716, 23.741], [5.543, 4.466, 21.783], [1.708, 6.223, 22.25], [2.824, 7.973, 21.967], [9.903, 4.322, 16.26], [8.073, 7.968, 21.977], [9.548, 7.969, 23.361], [5.482, 4.448, 19.594], [6.766, 6.295, 20.012], [5.544, 7.962, 21.782], [8.403, 2.716, 23.794], [9.55, 0.969, 23.36], [5.589, 6.214, 23.741], [2.748, 9.755, 18.485], [0.293, 4.471, 21.769], [5.397, 1.087, 19.637], [9.439, 9.942, 19.559], [9.171, 7.988, 18.03], [0.346, 2.722, 23.726], [2.687, 2.594, 18.238], [6.614, 2.758, 20.198], [4.292, 4.47, 23.363], [5.588, 9.718, 23.732], [2.735, 6.223, 18.388], [1.422, 6.226, 20.1], [2.827, 0.97, 21.965], [2.5, 2.95, 16.261], [4.292, 7.969, 23.363], [4.214, 6.205, 19.836], [6.606, 8.066, 18.02], [0.114, 1.054, 19.728], [2.823, 4.475, 21.967], [0.344, 6.22, 23.727], [7.859, 9.718, 18.304], [0.298, 0.976, 21.769], [4.293, 0.969, 23.361], [4.228, 9.707, 19.874], [1.504, 2.689, 20.132], [8.075, 0.968, 21.974], [7.878, 6.398, 18.215], [3.146, 2.721, 23.778], [3.146, 6.223, 23.782], [1.873, 4.696, 11.985], [0.303, 9.847, 15.953], [8.795, 5.185, 14.136], [6.868, 4.513, 18.01], [9.582, 2.716, 19.17], [3.562, 1.011, 14.941], [1.252, 4.499, 15.773], [1.438, 7.998, 18.23], [6.687, 3.56, 14.943], [0.762, 5.996, 13.885], [4.68, 9.267, 14.822], [6.824, 8.382, 15.167], [9.464, 5.951, 19.432], [7.481, 6.14, 16.198], [4.348, 4.752, 17.72], [3.471, 8.06, 15.744], [8.215, 2.52, 17.074], [8.504, 10.358, 16.544]]}, "structure_after_r2SCAN": {"cell_angstrom": [10.5, 10.5, 29.0], "elements": "O Si Si O O Si Si O O Si O O O O O O Si Si O O O O O Si O O O O O Si O O Si Si Si O O O O O Si O Si O O Si O Si O O O O O O Si Si Si O Si O Si O O O O O Si Si Si O O O O O O O Hf O O Hf Hf O Hf O Hf O O Hf O O O Hf O O Hf O Hf O O Hf O O O O Hf O O O Hf Hf O O O Hf O Hf O Hf O O O Hf O Hf O Hf O O O Hf O O Hf O O Hf O Hf O O O Hf O O Sr Sr Sr O O Sr Zr O O O O Sr O O O Zr Sr O", "tags": "011101101001001000001100111100000101100011010011010001100011010011011000122121121211212112122221111211222212211222212111211221121211122122112122111111111111111111", "positions_angstrom": [[3.617, 1.126, 7.339], [0.465, 2.077, 13.264], [8.208, 1.043, 11.994], [8.34, 1.201, 10.354], [2.63, 7.328, 5.513], [6.707, 4.818, 10.859], [1.696, 1.026, 10.74], [6.095, 4.151, 5.75], [8.078, 7.477, 13.218], [1.507, 3.139, 6.135], [9.418, 0.23, 5.967], [1.942, 8.265, 9.924], [2.141, 4.634, 5.896], [0.182, 6.115, 5.958], [6.108, 3.411, 10.203], [10.441, 2.784, 5.803], [6.279, 2.517, 5.94], [1.749, 6.162, 6.289], [7.219, 9.412, 6.818], [8.988, 1.961, 7.889], [2.328, 10.213, 11.492], [1.007, 0.993, 14.259], [2.459, 2.173, 5.239], [8.832, 9.543, 6.919], [6.673, 4.44, 12.447], [4.386, 8.456, 10.939], [8.813, 7.738, 10.673], [2.334, 6.349, 16.116], [9.32, 8.074, 6.523], [2.61, 7.685, 8.608], [4.846, 8.746, 6.28], [6.202, 2.205, 7.539], [6.778, 5.261, 6.74], [8.839, 8.392, 12.165], [9.443, 6.507, 6.894], [0.374, 0.898, 9.81], [6.932, 1.796, 12.686], [1.699, 2.822, 7.73], [9.465, 6.393, 8.526], [7.808, 2.2, 5.488], [1.048, 7.619, 13.353], [5.811, 6.181, 10.618], [3.26, 8.761, 6.056], [0.213, 5.788, 10.845], [5.09, 1.649, 5.223], [9.194, 1.832, 6.265], [2.881, 1.638, 9.823], [2.791, 8.674, 11.24], [9.324, 9.931, 8.418], [8.225, 5.151, 10.498], [3.969, 6.852, 8.922], [2.619, 8.9, 7.534], [6.53, 4.688, 8.24], [9.466, 1.771, 12.7], [6.08, 3.114, 13.277], [3.077, 2.262, 8.366], [6.088, 8.315, 7.186], [6.265, 6.781, 6.695], [9.388, 6.277, 10.145], [0.57, 3.605, 13.77], [3.602, 1.123, 5.708], [4.524, 2.909, 13.24], [8.343, 5.433, 6.396], [1.749, 6.509, 7.896], [8.208, 9.927, 12.254], [10.409, 8.502, 12.612], [5.746, 3.326, 8.617], [9.377, 0.902, 9.13], [5.137, 7.45, 9.882], [5.972, 8.356, 8.818], [3.092, 10.142, 5.206], [4.138, 3.494, 8.467], [3.927, 8.163, 17.676], [0.308, 8.199, 21.478], [0.356, 9.95, 23.433], [6.75, 9.844, 19.853], [1.722, 9.948, 21.958], [1.423, 2.143, 11.883], [4.9, 6.714, 15.155], [6.971, 2.942, 21.977], [0.046, 8.165, 19.295], [5.56, 1.197, 21.488], [5.727, 5.188, 15.976], [1.524, 4.662, 17.907], [9.563, 4.693, 23.069], [1.564, 8.463, 14.583], [8.415, 9.946, 23.498], [0.149, 4.583, 19.392], [1.331, 1.184, 17.851], [8.082, 4.692, 21.69], [3.938, 1.205, 17.814], [6.971, 6.443, 21.976], [3.158, 9.947, 23.493], [8.417, 6.446, 23.498], [1.722, 2.948, 21.956], [2.662, 9.978, 16.253], [5.324, 8.2, 19.372], [4.175, 3.103, 19.379], [2.38, 7.565, 12.352], [6.974, 9.944, 21.972], [1.419, 9.953, 19.851], [6.711, 1.115, 17.916], [5.601, 2.942, 23.449], [5.555, 4.691, 21.49], [1.721, 6.449, 21.958], [2.837, 8.199, 21.674], [9.841, 4.579, 16.155], [8.086, 8.194, 21.685], [9.561, 8.195, 23.068], [5.485, 4.659, 19.337], [6.788, 6.519, 19.717], [5.557, 8.188, 21.49], [8.416, 2.942, 23.502], [9.563, 1.195, 23.067], [5.602, 6.44, 23.449], [2.771, 9.983, 18.223], [0.306, 4.697, 21.477], [5.398, 1.311, 19.357], [9.47, 10.178, 19.17], [9.173, 8.187, 17.724], [0.358, 2.948, 23.434], [2.706, 2.82, 17.97], [6.63, 2.979, 19.905], [4.304, 4.696, 23.071], [5.6, 9.944, 23.439], [2.752, 6.436, 18.14], [1.424, 6.45, 19.807], [2.839, 1.196, 21.672], [2.497, 3.176, 15.988], [4.304, 8.195, 23.071], [4.224, 6.43, 19.584], [6.6, 8.25, 17.704], [0.132, 1.277, 19.443], [2.835, 4.7, 21.674], [0.357, 6.446, 23.435], [7.832, 9.906, 17.997], [0.31, 1.202, 21.476], [4.306, 1.195, 23.069], [4.254, 9.93, 19.598], [1.513, 2.918, 19.84], [8.088, 1.194, 21.682], [7.89, 6.586, 17.907], [3.159, 2.947, 23.485], [3.158, 6.449, 23.49], [1.884, 4.747, 11.974], [0.23, 9.941, 15.899], [8.779, 5.276, 13.946], [6.841, 4.717, 17.746], [9.59, 2.925, 18.898], [3.452, 1.154, 14.676], [1.194, 4.718, 15.619], [1.423, 8.234, 17.936], [6.554, 3.609, 14.82], [0.71, 6.108, 13.794], [4.569, 9.399, 14.451], [6.75, 8.555, 14.888], [9.473, 6.167, 19.136], [7.439, 6.296, 15.906], [4.308, 4.937, 17.49], [3.418, 8.238, 15.49], [8.183, 2.7, 16.829], [8.4, 10.517, 16.209]]}, "run_times": ["melt and quench of 2 cells with the learned potential PET-MAD, 64 runs (162 atoms): 3,407 to 6,170 s each on 4 vCPUs (AMD EPYC).", "r²SCAN relaxation, 128 runs (162 atoms): 111 to 1,262 s each on 16 vCPUs (AMD EPYC, Intel Xeon).", "HSE06 single point, 4 runs (162 atoms): 439 to 702 s each on 16 vCPUs (AMD EPYC)."]}